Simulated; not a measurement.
{"formula": "CuAuGa4", "space_group": "P4/mmm", "property": "optical response and colour of a metal", "method": {"name": "r²SCAN", "program": "dft", "known_error": "In our tests on 21 metals, its reflectance near 633 nm missed the measured one by 4 percentage points in the median, but by 19 to 28 in copper, TiN and AuAl₂, and in an earlier test by 38 in VN."}, "notes": ["The spectrum is that of independent particles, without local fields or spin–orbit coupling. The free electrons' damping isn't calculated, but taken as 0.1 eV. The transitions between bands are smeared by 0.1 eV, and their lifetimes, which would smooth peaks and dips, are left out.", "A reflectance is a flat surface's at normal incidence, and the colour is that of its mirror reflection in daylight. They and ε are means over polarisations. The film is free-standing and has that mean ε, and the sunlight is AM1.5G. The sphere is far smaller than the wavelength, and a value for a range is a mean over photon energy. The dip is the lowest clear local minimum from 390 to 750 nm, and its place is only rough.", "The lowest plasmon is taken as the first energy at which ε₁ rises through zero with an ε₂ under 2, or under 5 if that zero is sharp. The strongest peak of energy loss can lie far higher. Over 8 eV ε₁ often grazes zero, so the plasmon can be many eV wide, and another zero could have counted. Its energy hasn't been tested against measurement."], "structure": {"cell": {"a": 4.139, "c": 6.059}, "sites": [["Cu", "1a", 0, 0, 0], ["Au", "1d", 0.5, 0.5, 0.5], ["Ga", "4i", 0, 0.5, 0.2288]], "relaxed_in": "r²SCAN", "starting_structure": "a calculated one from the Alexandria database"}, "values": {"unscreened_plasma_energy_of_free_electrons_eV": 7.43, "least_unscreened_plasma_energy_over_polarisations_eV": 6.9, "polarisation_of_plasmon_and_onset": "across c", "lowest_plasmon_eV": 14.47, "interband_onset_eV": null, "reflectance_percent": {"450 nm": 76, "550 nm": 64, "633 nm": 64, "650 nm": 64}, "permittivity_at_633_nm": {"ε1": -8.4, "ε2": 26}, "dip_in_reflectance": {"wavelength_nm": 570, "reflectance_percent": 64}, "interband_ε2": {"0.5 eV": 64, "0.75 eV": 62, "1 eV": 54, "1.25 eV": 28, "1.5 eV": 20, "2 eV": 25, "3 eV": 12, "5 eV": 4.0}, "plasmonic_quality_−ε1/ε2_at_633_nm": 0.33, "colour_CIELAB": {"L*": 85, "a*": 1, "b*": -8, "C*": 8}, "sunlight_absorbed_by_an_opaque_piece_percent": 25, "daylight_through_a_10_nm_film_percent": 14, "width_of_hyperbolic_range_eV": 0.0, "absorption_of_a_small_sphere_in_water_um2_per_um3": {"400 to 700 nm": 8.7, "700 to 1350 nm": 3.3}, "mean_interband_ε2_from_800_to_2500_nm": 45}, "ground_state": {"method": "r²SCAN", "program": "dft", "energy_above_hull_meV_per_atom": 2, "magnetic_order": "none"}, "notes_on_the_results": {"notes": ["The free electrons' plasma energy is 7.43 eV (7.7 across c and 6.9 along c). The plasmon is given for light polarised across c, where the crystal conducts best. With the transitions between bands, the lowest plasmon lies at 14.47 eV, where that polarisation's ε₁ rises through zero and ε₂, with the free electrons' part, is 0.70.", "Up to 8 eV, the mean ε₂ of the transitions between bands has a local peak of 32 at 2.4 eV. For light polarised across c, the ε₂ of the transitions between bands is already over 1 at 0.3 eV, the lowest energy that is looked at, so no onset is given. A clear window, in which it stays under 1 just above the plasmon, is looked for only where the plasmon lies under 5 eV.", "At 633 nm, depending on the polarisation, it reflects 62% across c and 68% along c, a contrast of 6 points.", "The absorption of a small sphere of it in water has no strong, clear peak between 0.5 and 5 eV, but rises to 129 μm² per μm³ by 5 eV. The sphere's plasmon needs ε₁ near −3.5 and a small ε₂."]}, "run_times": {"this_property": ["r²SCAN single point with independent-particle optics (6 atoms, 576 k-points, 80 bands, k·p interpolation between the k-points): 62 s on 4 vCPUs (AMD EPYC)."]}}